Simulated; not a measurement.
{"formula": "Ag4Au5Zn", "space_group": "P4/mmm", "property": "orbital make-up of the electronic states", "method": {"name": "r²SCAN, with Löwdin's projections of the states", "program": "our DFT code", "known_error": "In our tests on 61 crystals, our DFT code and VASP agreed within 0.05 eV on a centre and 1 point on a share nine times in ten, but another choice of orbitals often changes a share by 10 to 60% of itself, and typically moves a centre by 0.1 eV, or by 0.3 for an early metal's d and 0.7 for a metal's p."}, "notes": ["Our DFT code projects the states on free atoms' orbitals, made orthogonal by Löwdin's method, and our own script averages over energy, so counts and shares are approximate.", "A shell's centre is the mean energy of the middle 80% of its filled states, over all its element's atoms, and its marks are the means around their 10% and 90% points. Its count includes its share of the bonds, so a formally empty shell has one too.", "In our tests against measurement (in arXiv:1505.05245 and arXiv:2007.11150), r²SCAN put the d states of Zn and Cd 1.6 to 3.2 eV too high.", "Energies are from the Fermi level, and states are counted down to −12 eV, or −17 for Zn 3d. A shell may have gaps between its marks, so its centre is a mean and needn't be a level. Weight in a distant band can pull a mark far out, and the centre too.", "Densities of states are of both spins, and are converged to about 5%, except beside narrow peaks and in dips. Those at the Fermi level are averaged over about 0.1 eV, so beside a steep edge they take in its tail.", "These states are calculated without spin–orbit coupling, which would split Au 5d."], "caution": "Some of these results are doubtful; see the notes after them.", "values": {"filled_shells": {"Ag 4d": {"electrons_per_atom": 9.9, "centre_eV": -4.63, "lower_mark_eV": -6.2, "upper_mark_eV": -3.0}, "Au 5d": {"electrons_per_atom": 9.8, "centre_eV": -4.54, "lower_mark_eV": -6.4, "upper_mark_eV": -2.8}, "Zn 3d": {"electrons_per_atom": 10.0, "centre_eV": -7.99, "lower_mark_eV": -8.4, "upper_mark_eV": -6.8}}, "states_at_the_fermi_level_per_eV_per_atom": 0.27, "mean_states_per_eV_per_atom_in_ranges_from_the_fermi_level": {"−1.5 to 0 eV": 0.25, "−0.3 to 0 eV": 0.26, "0 to 0.3 eV": 0.26, "0 to 1.5 eV": 0.25}, "shares_at_the_fermi_level_percent": {"Au 5d": 15, "Ag 4d": 6, "the rest": 78}, "states_at_the_fermi_level_per_eV_per_atom_of_its_element": {"Ag 4d": 0.041, "Au 5d": 0.083, "Zn 3d": 0.006}}, "structure": {"cell": {"a": 2.91, "c": 20.096}, "sites": [["Ag", "2g", 0, 0, 0.1023], ["Ag", "2g", 0, 0, 0.3069], ["Au", "1c", 0.5, 0.5, 0], ["Au", "2h", 0.5, 0.5, 0.2046], ["Au", "2h", 0.5, 0.5, 0.4115], ["Zn", "1b", 0, 0, 0.5]], "relaxed_in": "r²SCAN", "starting_structure": "a calculated one from the Alexandria database"}, "ground_state": {"method": "r²SCAN", "program": "our DFT code", "energy_above_hull_meV_per_atom": 1, "magnetic_order": "none"}, "notes_on_the_results": {"notes": ["Within 1.5 eV of the Fermi level the density of states, per eV and atom and averaged over about 0.1 eV, is highest (0.27) at the Fermi level. Within 1.5 eV of the Fermi level it is lowest (0.24) at the lower end of that range.", "The rest of the states lies in shells that aren't named, such as most elements' outer s, or in no orbital, as between the atoms. At the Fermi level it is so large that the named shells are a poor description. Most metals' empty p shells aren't projected on, so their neighbours' counts and shares take in part of that weight."]}, "run_times": {"this_property": ["Our DFT code, r²SCAN single point with density of states (10 atoms, 432 k-points, 1,936-point k-mesh for the density of states): 30 s on 16 vCPUs (AMD EPYC)."]}}